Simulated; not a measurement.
{"material": "amorphous SiO₂/largely crystalline HfO₂ with an oxide layer of 50% Sr and 50% V", "family": "dipole layers between amorphous silica and largely crystalline hafnia", "design": {"dopant": "V", "codopant": "Sr", "share": 50}, "added_cations_1e14_per_cm2": {"Sr": 3.63, "V": 3.63}, "method": "Learned potentials made this structure. NEP89 quenched the two films, and PET-MAD relaxed them, and then, with every mass set to 25 u, melted the middle of the stack at 5000 K, held it at 3200 K for 4.5 ps, cooled it to 1400 K in 9 ps and then to 100 K, and relaxed it. r²SCAN at 500 eV (PAW, Γ point, dipole correction) then relaxed it for up to 12 steps, towards 0.12 eV/Å. Atoms tagged 0 stayed where the potentials put them, and those tagged 2 moved as one body. The undoped stacks' and crystalline oxides' values were calculated beforehand in the DFT code, with the same PAW files. A threshold shift is the vacuum step of a blank, which is the same stack with a layer of HfO₂, less this stack's.", "check_against_measurements": "This method missed its check: for six elements, differences between mean shifts were 0.32 V off, where 0.25 was allowed and predicting no change gives 0.44. That supports a large change's direction, and not its size. The other quantities are unchecked. Measured with Sr alone, in other stacks: the most negative of five caps of unknown dose (Kirsch et al., Applied Physics Letters, 2008), whose shifts were 0.25 to 0.6 V in size (Sivasubramani et al., VLSI Symposium 2007). No measured shift was compared for V.", "limits": "There is no silicon channel, gate metal or fixed charge, and the layer was put at the interface by hand. The potentials have no explicit long-range electrostatics. PET-MAD's energies favour large dipoles more than r²SCAN's do, so it probably exaggerates differences between layers. The slab's free faces can set its gap. The melt's height is fixed by an assumed volume for each oxide, which the added thickness mostly repeats.", "note": "This is one small glass. Its step scatters from glass to glass by 0.6 to 1.2 V, depending on the layer, so only the mean of many is a prediction. A state's shares are as the DFT code divides it among the atoms, and another division would give other shares.", "zero_of_the_shifts": "The blank only adds HfO₂ to HfO₂, which should shift nothing, yet its vacuum step lies 0.26 ± 0.05 V from that of the stack with no layer, for an unknown cause. So the zero of these shifts is unsure by about that much, and those from the blank were mostly more negative than the measured ones.", "threshold_shift_of_all_cells_V": {"mean": -0.648, "standard_error": 0.08, "cells": 126, "mean_from_the_stack_with_no_layer": -0.387}, "r2SCAN": {"vacuum_step_hafnia_less_silica_eV": -1.006, "slab_gap_eV": 2.31, "highest_filled_state_shares": {"O": 0.93, "Si": 0.02, "Hf": 0.02, "Sr": 0.01, "V": 0.02}, "lowest_empty_state_shares": {"O": 0.26, "Si": 0.0, "Hf": 0.01, "Sr": 0.01, "V": 0.72}, "threshold_shift_V": -0.27, "largest_force_left_eV_per_angstrom": 0.117, "dopants": {"Sr": {"effective_coordination_number": 4.29, "oxygen_bond_angstrom": 2.491, "share_of_its_oxygens_on_Si": 0.59, "share_of_its_oxygens_on_Hf": 0.29}, "V": {"effective_coordination_number": 3.87, "oxygen_bond_angstrom": 1.721, "share_of_its_oxygens_on_Si": 0.21, "share_of_its_oxygens_on_Hf": 0.43}}, "Si_O_Si_bridges": 43, "oxygens_on_one_Si": 10, "O_O_bonds": 0}, "structure_from_the_learned_potentials": {"cell_angstrom": [10.5, 10.5, 30.0], "elements": "O O O O O O Si O Si Si Si O O O O O Si Si Si O O O O O O Si Si Si O O O Si O O O O Si O O O O Si O O O O Si Si O O Si Si O O Si O O O O O Si Si Si Si O O O Si O O O Si O O Hf O O Hf Hf Hf O O O Hf O O O O Hf O O O Hf O O Hf O O O O Hf O Hf O O Hf O O O O O O Hf Hf Hf O Hf Hf O O O Hf Hf O Hf O O O Hf O Hf O O O O O O O O Hf Hf O O Hf O Sr O O V V O O O O O O Sr V V O Sr O Sr O O O", "tags": "0100011001001011101011011001110111101000011011110111000011000001101010102222111211211221221221212221112212222111221111111222111212112121212222111111111111111111111111", "positions_angstrom": [[2.609, 7.785, 8.493], [6.321, 5.519, 12.009], [5.663, 5.964, 8.71], [4.306, 8.141, 6.545], [8.296, 1.01, 6.381], [0.922, 7.092, 13.526], [4.934, 4.545, 16.92], [8.242, 5.737, 7.705], [5.286, 4.387, 8.644], [9.023, 2.269, 11.212], [10.488, 8.053, 6.659], [6.395, 3.799, 7.634], [2.891, 2.558, 11.795], [2.153, 3.563, 5.925], [5.29, 3.934, 10.166], [1.223, 9.792, 9.657], [2.303, 4.104, 11.936], [8.825, 5.439, 6.218], [1.288, 8.198, 9.35], [3.838, 4.085, 7.982], [4.989, 1.435, 10.595], [1.461, 4.114, 13.27], [0.274, 1.742, 6.214], [5.973, 4.392, 15.756], [3.99, 9.504, 11.234], [6.728, 1.001, 6.712], [0.624, 3.317, 6.459], [3.696, 9.649, 12.851], [7.783, 6.755, 10.02], [9.977, 0.89, 11.049], [6.477, 1.127, 8.339], [6.446, 1.061, 9.947], [1.917, 10.06, 19.04], [6.599, 10.023, 10.456], [3.649, 5.078, 11.97], [6.797, 8.0, 7.729], [0.714, 3.391, 9.572], [1.538, 8.068, 6.141], [9.853, 0.628, 8.409], [2.889, 5.972, 6.469], [6.051, 10.086, 6.288], [1.071, 8.212, 12.361], [1.359, 1.889, 9.598], [4.785, 4.361, 5.565], [4.118, 0.743, 13.104], [1.596, 4.387, 10.487], [4.35, 1.901, 12.004], [0.354, 0.628, 9.677], [9.567, 6.902, 5.921], [9.72, 3.342, 10.205], [5.201, 9.2, 10.213], [6.859, 6.962, 11.344], [9.976, 4.324, 5.889], [4.895, 9.647, 8.609], [7.15, 6.618, 8.522], [6.222, 2.207, 5.728], [2.02, 9.489, 12.806], [1.402, 7.596, 10.862], [7.487, 4.775, 5.456], [0.604, 3.731, 8.013], [3.409, 4.463, 6.448], [5.507, 8.925, 7.291], [6.265, 3.812, 6.014], [5.119, 4.491, 11.665], [9.989, 8.63, 12.338], [0.049, 7.833, 8.31], [7.552, 2.001, 10.607], [2.859, 7.511, 6.909], [5.331, 3.134, 12.584], [9.984, 9.557, 6.31], [5.562, 7.698, 10.725], [9.77, 0.587, 6.802], [8.917, 3.606, 22.53], [1.924, 8.857, 22.537], [7.167, 10.27, 23.016], [3.667, 1.211, 24.544], [0.21, 4.745, 20.881], [3.744, 0.626, 19.213], [1.927, 3.41, 20.387], [5.419, 2.358, 24.118], [8.874, 1.909, 18.908], [7.118, 9.99, 20.836], [3.672, 8.902, 24.496], [0.101, 0.678, 19.155], [9.021, 8.591, 16.217], [1.92, 6.135, 22.728], [7.17, 6.461, 24.54], [3.743, 4.759, 20.746], [7.168, 5.02, 23.014], [1.919, 3.607, 22.533], [1.954, 2.039, 18.507], [5.422, 3.604, 22.532], [3.668, 10.27, 23.019], [8.965, 7.236, 18.813], [8.918, 8.855, 22.534], [7.241, 6.036, 19.153], [0.17, 6.461, 24.542], [5.417, 0.883, 22.73], [7.169, 1.212, 24.54], [0.27, 2.224, 20.51], [0.177, 6.003, 19.181], [3.532, 0.586, 16.951], [8.918, 2.358, 24.115], [3.67, 3.653, 24.49], [3.604, 2.211, 20.538], [1.921, 7.606, 24.12], [1.919, 0.885, 22.729], [0.168, 1.213, 24.542], [3.671, 6.459, 24.54], [3.639, 7.49, 20.633], [7.152, 2.226, 20.669], [5.444, 1.819, 18.884], [0.169, 10.272, 23.018], [3.669, 5.02, 23.014], [8.945, 8.574, 20.44], [9.007, 2.676, 12.743], [5.428, 3.308, 20.34], [3.566, 6.086, 19.092], [7.043, 4.747, 20.779], [8.943, 4.726, 18.994], [5.496, 4.514, 18.532], [5.42, 7.607, 24.116], [1.919, 2.358, 24.118], [0.168, 8.903, 24.493], [5.431, 8.523, 20.416], [0.177, 7.443, 20.664], [7.378, 0.305, 16.989], [8.919, 0.882, 22.728], [1.902, 8.597, 20.426], [5.417, 8.855, 22.531], [7.194, 0.731, 19.17], [10.452, 6.096, 16.967], [5.42, 6.132, 22.725], [1.875, 4.728, 18.881], [7.166, 8.904, 24.49], [1.9, 7.24, 18.825], [7.169, 3.654, 24.492], [3.74, 9.985, 20.891], [0.166, 3.654, 24.489], [0.169, 5.022, 23.015], [8.92, 7.607, 24.119], [8.92, 6.134, 22.728], [0.138, 9.987, 20.89], [8.926, 3.316, 20.394], [9.073, 0.478, 14.832], [7.524, 4.201, 14.001], [7.526, 6.292, 16.997], [9.407, 5.81, 12.179], [8.994, 6.875, 16.458], [9.315, 7.095, 13.091], [3.877, 5.807, 16.986], [7.616, 7.624, 12.608], [8.972, 6.322, 14.739], [1.599, 2.272, 15.621], [8.932, 9.917, 18.981], [5.345, 9.793, 18.81], [1.779, 5.523, 15.217], [8.966, 10.401, 16.354], [2.65, 2.058, 16.87], [4.357, 8.835, 14.025], [0.556, 1.517, 13.536], [10.388, 0.478, 17.084], [5.271, 9.504, 16.185], [7.223, 7.445, 20.65], [3.819, 3.303, 16.799], [5.437, 7.059, 18.928]]}, "structure_after_r2SCAN": {"cell_angstrom": [10.5, 10.5, 30.0], "elements": "O O O O O O Si O Si Si Si O O O O O Si Si Si O O O O O O Si Si Si O O O Si O O O O Si O O O O Si O O O O Si Si O O Si Si O O Si O O O O O Si Si Si Si O O O Si O O O Si O O Hf O O Hf Hf Hf O O O Hf O O O O Hf O O O Hf O O Hf O O O O Hf O Hf O O Hf O O O O O O Hf Hf Hf O Hf Hf O O O Hf Hf O Hf O O O Hf O Hf O O O O O O O O Hf Hf O O Hf O Sr O O V V O O O O O O Sr V V O Sr O Sr O O O", "tags": "0100011001001011101011011001110111101000011011110111000011000001101010102222111211211221221221212221112212222111221111111222111212112121212222111111111111111111111111", "positions_angstrom": [[2.609, 7.785, 8.493], [6.324, 5.53, 11.98], [5.663, 5.964, 8.71], [4.306, 8.141, 6.545], [8.296, 1.01, 6.381], [0.898, 7.177, 13.448], [5.024, 4.536, 16.515], [8.242, 5.737, 7.705], [5.286, 4.387, 8.644], [9.043, 2.229, 11.16], [10.488, 8.053, 6.659], [6.395, 3.799, 7.634], [2.894, 2.556, 11.794], [2.153, 3.563, 5.925], [5.282, 3.942, 10.165], [1.253, 9.791, 9.616], [2.302, 4.106, 11.889], [8.825, 5.439, 6.218], [1.294, 8.197, 9.333], [3.838, 4.085, 7.982], [4.982, 1.453, 10.563], [1.394, 4.16, 13.163], [0.274, 1.742, 6.214], [6.076, 4.353, 15.385], [3.922, 9.532, 11.127], [6.728, 1.001, 6.712], [0.624, 3.317, 6.459], [3.66, 9.651, 12.739], [7.766, 6.784, 10.011], [9.982, 0.851, 10.996], [6.477, 1.127, 8.339], [6.439, 1.064, 9.945], [2.023, 10.014, 18.549], [6.579, 10.029, 10.466], [3.65, 5.078, 11.977], [6.797, 8.0, 7.729], [0.74, 3.376, 9.558], [1.538, 8.068, 6.141], [9.853, 0.628, 8.409], [2.889, 5.972, 6.469], [6.051, 10.086, 6.288], [1.064, 8.273, 12.279], [1.382, 1.874, 9.582], [4.785, 4.361, 5.565], [4.154, 0.709, 13.049], [1.647, 4.384, 10.419], [4.359, 1.906, 11.985], [0.378, 0.615, 9.646], [9.567, 6.902, 5.921], [9.745, 3.313, 10.175], [5.188, 9.206, 10.195], [6.834, 6.983, 11.33], [9.976, 4.324, 5.889], [4.895, 9.647, 8.609], [7.15, 6.618, 8.522], [6.222, 2.207, 5.728], [1.978, 9.577, 12.723], [1.449, 7.594, 10.828], [7.487, 4.775, 5.456], [0.604, 3.731, 8.013], [3.409, 4.463, 6.448], [5.507, 8.925, 7.291], [6.265, 3.812, 6.014], [5.122, 4.493, 11.67], [9.995, 8.682, 12.175], [0.049, 7.833, 8.31], [7.559, 2.0, 10.586], [2.859, 7.511, 6.909], [5.335, 3.126, 12.562], [9.984, 9.557, 6.31], [5.527, 7.71, 10.725], [9.77, 0.587, 6.802], [9.022, 3.535, 22.048], [2.029, 8.786, 22.054], [7.272, 10.2, 22.533], [3.772, 1.14, 24.062], [0.321, 4.668, 20.403], [3.858, 0.585, 18.754], [2.041, 3.344, 19.917], [5.524, 2.287, 23.636], [8.979, 1.868, 18.423], [7.246, 9.93, 20.35], [3.778, 8.831, 24.013], [0.211, 0.635, 18.647], [9.056, 8.528, 15.899], [2.025, 6.064, 22.245], [7.275, 6.391, 24.057], [3.844, 4.696, 20.289], [7.274, 4.95, 22.532], [2.025, 3.536, 22.05], [2.098, 1.997, 18.045], [5.527, 3.533, 22.049], [3.773, 10.199, 22.536], [9.061, 7.188, 18.303], [9.024, 8.784, 22.051], [7.323, 5.971, 18.728], [0.276, 6.391, 24.059], [5.523, 0.813, 22.247], [7.274, 1.141, 24.058], [0.383, 2.159, 20.012], [0.301, 5.938, 18.732], [3.716, 0.541, 16.517], [9.023, 2.288, 23.633], [3.775, 3.582, 24.007], [3.708, 2.143, 20.097], [2.026, 7.535, 23.637], [2.025, 0.814, 22.246], [0.274, 1.142, 24.06], [3.776, 6.389, 24.058], [3.739, 7.438, 20.179], [7.266, 2.168, 20.2], [5.544, 1.792, 18.427], [0.274, 10.201, 22.536], [3.774, 4.95, 22.531], [9.049, 8.542, 19.948], [9.078, 2.613, 12.687], [5.529, 3.243, 19.896], [3.678, 6.043, 18.666], [7.135, 4.681, 20.325], [9.036, 4.684, 18.548], [5.571, 4.49, 18.119], [5.525, 7.536, 23.633], [2.024, 2.287, 23.635], [0.273, 8.832, 24.011], [5.541, 8.475, 19.955], [0.267, 7.394, 20.18], [7.428, 0.298, 16.556], [9.024, 0.811, 22.245], [2.0, 8.554, 19.94], [5.522, 8.785, 22.048], [7.288, 0.699, 18.699], [10.552, 6.018, 16.597], [5.525, 6.062, 22.243], [1.993, 4.682, 18.414], [7.272, 8.833, 24.008], [2.012, 7.198, 18.357], [7.274, 3.584, 24.009], [3.839, 9.919, 20.408], [0.271, 3.583, 24.006], [0.274, 4.951, 22.532], [9.025, 7.536, 23.636], [9.025, 6.063, 22.245], [0.231, 9.934, 20.386], [9.039, 3.251, 19.92], [9.043, 0.226, 14.38], [7.732, 4.22, 13.814], [7.534, 6.226, 16.607], [9.464, 5.877, 11.953], [9.053, 6.839, 16.231], [9.349, 7.118, 12.923], [4.016, 5.831, 16.563], [7.623, 7.656, 12.561], [9.037, 6.282, 14.499], [1.754, 2.175, 15.209], [9.042, 9.866, 18.45], [5.467, 9.759, 18.365], [1.923, 5.582, 15.004], [9.01, 10.34, 15.958], [2.818, 2.001, 16.424], [4.295, 8.708, 13.818], [0.558, 1.327, 13.354], [10.472, 0.499, 16.562], [5.404, 9.257, 15.864], [7.345, 7.393, 20.187], [3.894, 3.328, 16.362], [5.54, 7.035, 18.479]]}, "run_times": ["melt and quench of 2 cells with the learned potential PET-MAD, 64 runs (166 atoms): 2,007 to 5,670 s each on 4 vCPUs (AMD EPYC, Intel Xeon).", "r²SCAN relaxation, 128 runs (166 atoms): 115 to 1,144 s each on 16 vCPUs (AMD EPYC, Intel Xeon).", "HSE06 single point, 4 runs (166 atoms): 723 to 1,045 s each on 16 vCPUs (AMD EPYC, Intel Xeon)."]}